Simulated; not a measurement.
{"formula": "InZrF5", "space_group": "C2/c", "property": "band gap under pressure", "method": {"name": "r²SCAN, from cells of slightly less and more volume with the shape and atoms relaxed, at 0 K", "program": "dft", "known_error": "In our tests of r²SCAN on nine mostly stiff crystals without moments, the gap's dE/d ln V was on average 1.0 eV from the measured one and its dE/dP 7 meV per GPa, though a soft crystal's error per GPa can be many times that."}, "notes": ["The remaining notes are on the crystal's structure and ground state.", "The gap of a halide in r²SCAN is typically 25 to 35% too narrow, by our tests."], "caution": "Some of these results are doubtful; see the notes after them.", "values": {"gap_slope_with_pressure_meV_per_GPa": null, "gap_slope_with_log_volume_eV": null, "least_direct_gap_slope_with_log_volume_eV": 1.16, "hydrostatic_bulk_modulus_GPa": 10.0}, "structure": {"cell": {"a": 8.123, "b": 7.994, "c": 8.004, "beta": 97.08}, "sites": [["In", "4e", 0, 0.4775, 0.25], ["Zr", "4a", 0, 0, 0], ["F", "4e", 0, 0.9221, 0.25], ["F", "8f", 0.0655, 0.2271, 0.0882], ["F", "8f", 0.2373, 0.0604, 0.5106]], "relaxed_in": "r²SCAN", "starting_structure": "a calculated one from the Alexandria database"}, "ground_state": {"method": "r²SCAN", "program": "dft", "energy_above_hull_meV_per_atom": 75, "band_gap_eV": 3.56, "magnetic_order": "none"}, "notes_on_the_results": {"notes": ["With 2% less and more volume (steps of 0.02 in ln V), and the shape and atoms relaxed, the pressure changes by +0.23 and −0.18 GPa, which is a bulk modulus of 10.0 GPa. Each 1% of volume changes a by 0.63%, b by 0.32% and c by 0.09%, and the angles too.", "The r²SCAN gap changes by −36 meV when squeezed and by +24 meV when stretched. Those make no single slope, as the bottom of the conduction bands moves to another k-point when stretched. The squeezed side alone gives a dE/d ln V of 1.82 eV and the stretched side 1.19, and neither counts as a result.", "The least direct gap changes by −26 meV when squeezed and by +21 meV when stretched, so its dE/d ln V is 1.16 eV and its dE/dP is −115.5 meV per GPa.", "A small strain leads to a lower energy, so the structure may be unstable, and these results are for it with its symmetry kept.", "The remaining notes are on the crystal's structure and ground state.", "The crystal's relaxation moved far from the starting structure.", "Another structure of this formula, one built by analogy with a form of TlZrF₅, in space group P2_1/c, lies 69 meV per atom below the crystal."]}, "run_times": {"this_property": ["r²SCAN relaxation in a fixed cell, 7 runs (14 atoms, 147 k-points): from 8 s (1 step) to 20 s (6 steps) on 16 vCPUs (AMD EPYC), summing to 96 s.", "r²SCAN single point with band energies, 3 runs (14 atoms, 36 k-points, bands at 59 k-points): 7 to 9 s each on 16 vCPUs (AMD EPYC), summing to 23 s.", "Together these used 32 vCPU-minutes."]}}